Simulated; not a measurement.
{"formula": "HfS2", "space_group": "P6_3/mmc", "property": "surface energy and band edges", "of": {"face": "(0 0 0 1)", "termination": "S, with Hf at 1.44 Å beneath it as cut"}, "method": {"name": "r²SCAN+rVV10 on a slab, with HSE06 for the band edges that are marked so", "program": "dft", "known_error": "In our tests on ten faces, ionisation energies were on average 0.4 eV off in HSE06 and 0.8 in r²SCAN, and up to 1.1 and 1.7 too low (MgO), and seven faces' affinities 0.3 and 0.4 eV off on average, and up to 0.9 and 1.2; the surface energy is untested."}, "notes": ["Layers, chains or molecules can stay where the learned potential left them, with forces under the limit, so the outer atoms' moves are unsure.", "The cut breaks no bond between nearest neighbours.", "The slab is bare and stoichiometric. A learned potential (PET-OMat) chose its cut and starting positions, from which r²SCAN+rVV10 relaxed it, with its middle held. A reconstruction may have been missed.", "The values leave out spin–orbit coupling.", "The remaining notes are on the crystal's structure and ground state.", "The gap in r²SCAN+rVV10 is typically 20 to 30% too narrow, by our tests."], "caution": "The crystal's structure or ground state is in some doubt; see the notes after the results.", "values": {"surface_energy_J_per_m2": 0.098, "cleavage_energy_meV_per_A2": 12.2, "ionisation_energy_eV": 6.65, "electron_affinity_eV": 5.3, "ionisation_energy_hse06_eV": 6.97, "electron_affinity_hse06_eV": 5.09, "gap_at_face_eV": 1.35, "tensile_surface_stress_averaged_over_directions_N_per_m": 0.0, "outer_atoms_move_out_from_slab_middle_A": {"S": 0.0}}, "structure": {"cell": {"a": 3.63, "c": 12.9}, "sites": [["Hf", "2a", 0, 0, 0], ["S", "4f", "1/3", "2/3", 0.1114]], "relaxed_in": "r²SCAN+rVV10", "starting_structure": "a calculated one from the Alexandria database", "slab": {"atoms": 12, "thickness_A": 25.8, "surface_cell": {"a": 3.63, "b": 3.63, "gamma": 120.0}}}, "ground_state": {"method": "r²SCAN+rVV10", "program": "dft", "energy_above_hull_meV_per_atom": 26, "magnetic_order": "none"}, "notes_on_the_results": {"notes": ["The remaining notes are on the crystal's structure and ground state.", "The crystal lies 26 meV per atom above another structure of this formula, in space group P-3m1."]}, "run_times": {"this_property": ["The learned potential PET-OMat, first guess at the structure, which DFT may not use (6 atoms): 9 s on 4 vCPUs (AMD EPYC).", "The learned potential PET-OMat, screening and relaxations of candidate slabs (at most 128 atoms, 14 faces): 2.9 min on 16 vCPUs (Intel Xeon).", "r²SCAN+rVV10 relaxation in a fixed cell, 2 runs (25 k-points, cell with vacuum, 2 steps): 12 s (6 atoms) and 14 s (12 atoms) on 4 vCPUs (AMD EPYC).", "r²SCAN+rVV10 single point, 4 runs: from 7 s (6 atoms, 72 k-points) to 14 s (12 atoms, 36 k-points, cell with vacuum) on 4 vCPUs (AMD EPYC), summing to 37 s.", "r²SCAN+rVV10 single point with band energies, 3 runs: from 6 s (6 atoms, 72 k-points, bands at 1 k-point) to 23 s (12 atoms, 36 k-points, bands at 16 k-points, cell with vacuum) on 4 vCPUs (AMD EPYC), summing to 36 s.", "HSE06 single point with band energies (6 atoms, 192 k-points, bands at 1 k-point): 21 s on 16 vCPUs (AMD EPYC).", "HSE06 single point (6 atoms, 16 k-points, cell with vacuum): 15 s on 16 vCPUs (AMD EPYC).", "Together these used 63 vCPU-minutes."]}}